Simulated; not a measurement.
{"material": "amorphous SiO₂/largely crystalline HfO₂ with an oxide layer of Th, at 3.6×10¹⁴ cations/cm²", "family": "thinner and thicker dipole layers between amorphous silica and largely crystalline hafnia", "design": {"dopant": "Th", "codopant": null, "share": 50, "cations": 4}, "added_cations_1e14_per_cm2": {"Th": 3.63}, "method": "Learned potentials made this structure. NEP89 quenched the two films, and PET-MAD relaxed them, and then, with every mass set to 25 u, melted the middle of the stack at 5000 K, held it at 3200 K for 4.5 ps, cooled it to 1400 K in 9 ps and then to 100 K, and relaxed it. r²SCAN at 500 eV (PAW, Γ point, dipole correction) then relaxed it for up to 12 steps, towards 0.12 eV/Å. Atoms tagged 0 stayed where the potentials put them, and those tagged 2 moved as one body. The undoped stacks' and crystalline oxides' values were calculated beforehand in the DFT code, with the same PAW files. A threshold shift is the vacuum step of a blank, which is the same stack with a layer of HfO₂, less this stack's. The blank's layer has as many cations as this one. What HSE06 adds to the blank is taken from a blank with eight. No cell was tested for whether bonds still join the silica to the hafnia.", "check_against_measurements": "At this dose the method failed its check. With La, Al and Y, mean shifts from the blank were 0.165 V off, where predicting no shift gives 0.166, though the three came out in the measured order. From the stack with no layer, which wasn't the check's zero, they were 0.05 V off. The measured values were interpolated or scaled from other doses, and the other elements and quantities are unchecked at this one. No measured shift was compared for Th.", "limits": "There is no silicon channel, gate metal or fixed charge, and the layer was put at the interface by hand. The potentials have no explicit long-range electrostatics. PET-MAD's energies favour large dipoles more than r²SCAN's do, so it probably exaggerates differences between layers. The slab's free faces can set its gap. The melt's height is fixed by an assumed volume for each oxide, which the added thickness mostly repeats.", "note": "This is one small glass. Its step scatters from glass to glass by 0.6 to 1.2 V, depending on the layer, so only the mean of many is a prediction. A state's shares are as the DFT code divides it among the atoms, and another division would give other shares.", "zero_of_the_shifts": "The blank only adds HfO₂ to HfO₂, which should shift nothing, yet its vacuum step lies 0.21 ± 0.05 V from that of the stack with no layer, for an unknown cause. So the zero of these shifts is unsure by about that much, and those from the blank were mostly more negative than the measured ones.", "threshold_shift_of_all_cells_V": {"mean": -0.391, "standard_error": 0.071, "cells": 128, "mean_from_the_stack_with_no_layer": -0.178}, "r2SCAN": {"vacuum_step_hafnia_less_silica_eV": -1.183, "slab_gap_eV": 4.537, "highest_filled_state_shares": {"O": 0.95, "Si": 0.0, "Hf": 0.05, "Th": 0.0}, "lowest_empty_state_shares": {"O": 0.39, "Si": 0.0, "Hf": 0.6, "Th": 0.0}, "threshold_shift_V": -0.359, "largest_force_left_eV_per_angstrom": 0.059, "dopants": {"Th": {"effective_coordination_number": 5.55, "oxygen_bond_angstrom": 2.348, "share_of_its_oxygens_on_Si": 0.4, "share_of_its_oxygens_on_Hf": 0.65}}, "Si_O_Si_bridges": 43, "oxygens_on_one_Si": 10, "O_O_bonds": 0}, "structure_from_the_learned_potentials": {"cell_angstrom": [10.5, 10.5, 28.0], "elements": "O Si Si Si O O O Si O O O O O O O Si O O Si Si O O Si O O Si O O Si O Si O Si O Si O O O Si O O O O O Si Si O O O Si O O O O Si O O Si O O O O O Si O Si O Si Si Si O O O O O Hf O Hf O O Hf Hf Hf Hf Hf O O O Hf O O O O Hf O Hf O O O O O O O O O O O O O Hf O Hf Hf O Hf Hf O O O O Hf Hf O O O Hf O O Hf O Hf Hf Hf O O O Hf O O O O Hf O O Th O O Th O Th O Th O O O O", "tags": "111010100110101011000100100011101000011111101111011010101000010100111010111121111111212121222221221212221222122122211111211122211122221122122121111111111111", "positions_angstrom": [[0.003, 8.742, 11.709], [6.642, 9.83, 10.24], [1.547, 8.394, 11.234], [6.634, 8.382, 7.383], [6.051, 1.518, 12.836], [3.826, 2.789, 8.698], [8.051, 9.517, 10.959], [9.465, 2.589, 8.151], [0.504, 2.255, 7.687], [8.24, 7.41, 12.434], [1.636, 7.729, 9.755], [0.215, 10.23, 7.644], [5.256, 9.35, 10.951], [9.564, 5.928, 5.963], [6.556, 0.963, 10.242], [0.152, 10.073, 6.009], [0.671, 2.293, 12.129], [2.936, 0.162, 17.371], [8.408, 1.641, 5.714], [4.251, 2.934, 7.158], [5.741, 6.997, 7.385], [4.131, 1.206, 11.226], [5.97, 5.375, 7.306], [7.142, 5.053, 6.242], [6.392, 5.95, 11.117], [5.689, 0.572, 5.976], [8.088, 7.968, 6.84], [10.138, 7.206, 8.274], [0.669, 2.36, 10.531], [0.083, 4.054, 13.96], [5.718, 4.798, 10.23], [8.391, 1.663, 7.349], [2.915, 4.164, 9.306], [6.766, 9.087, 8.825], [2.854, 0.858, 6.022], [1.548, 0.157, 5.35], [4.211, 0.313, 5.306], [1.209, 0.996, 9.859], [0.802, 6.42, 9.249], [7.341, 5.264, 13.497], [4.075, 5.027, 10.071], [8.759, 9.805, 13.433], [1.871, 3.495, 10.382], [4.683, 4.481, 6.859], [8.923, 8.833, 12.121], [3.96, 10.123, 11.623], [5.616, 7.337, 13.219], [9.704, 2.597, 9.804], [3.076, 2.492, 6.097], [5.801, 1.705, 14.432], [1.914, 5.292, 8.576], [6.43, 4.784, 8.742], [0.331, 5.74, 10.647], [9.149, 4.119, 7.754], [6.86, 6.517, 12.596], [2.651, 0.53, 7.632], [2.521, 9.663, 11.066], [9.586, 7.378, 6.74], [9.504, 0.503, 5.315], [8.792, 3.213, 5.315], [6.974, 1.133, 5.125], [5.858, 3.362, 10.953], [6.045, 9.573, 6.47], [5.642, 1.816, 11.292], [5.433, 1.809, 7.013], [8.686, 4.574, 6.26], [1.597, 8.958, 15.459], [8.69, 0.561, 14.412], [0.296, 2.461, 13.707], [1.196, 0.878, 8.266], [7.312, 1.238, 14.962], [10.424, 8.464, 5.843], [8.425, 2.453, 19.217], [1.449, 2.977, 19.084], [2.99, 5.263, 17.25], [8.465, 6.481, 17.609], [10.172, 1.219, 21.06], [3.294, 3.774, 18.636], [4.906, 7.758, 19.179], [6.678, 2.444, 17.269], [4.923, 1.16, 17.351], [10.075, 3.76, 18.692], [10.068, 9.168, 18.8], [6.679, 9.148, 18.718], [6.672, 4.998, 22.448], [9.264, 5.837, 15.857], [4.923, 8.95, 22.813], [4.866, 2.486, 19.162], [4.923, 7.582, 21.342], [4.822, 5.979, 15.441], [3.168, 3.747, 20.862], [6.672, 6.466, 21.054], [10.175, 3.747, 20.865], [10.171, 4.996, 22.451], [3.17, 1.218, 21.057], [8.355, 1.186, 17.447], [4.919, 3.701, 22.813], [1.424, 8.946, 22.814], [6.738, 7.649, 17.312], [10.171, 6.466, 21.058], [4.934, 10.288, 18.924], [1.424, 3.7, 22.825], [1.421, 0.889, 22.875], [8.422, 0.893, 22.874], [3.711, 2.873, 16.841], [8.418, 6.144, 22.872], [6.679, 3.745, 20.865], [4.923, 0.891, 22.867], [5.01, 5.022, 18.854], [4.922, 2.332, 21.341], [6.679, 8.995, 20.859], [1.227, 0.236, 16.176], [1.421, 7.581, 21.339], [1.421, 6.143, 22.872], [8.422, 7.583, 21.34], [3.786, 4.296, 15.272], [5.605, 3.297, 14.767], [8.424, 7.809, 19.269], [0.173, 5.546, 18.096], [9.845, 8.064, 17.169], [10.172, 10.243, 22.445], [3.338, 9.064, 18.647], [1.472, 8.187, 18.989], [8.379, 10.315, 18.959], [3.174, 6.467, 21.058], [6.674, 10.247, 22.444], [10.174, 8.996, 20.858], [0.211, 0.333, 17.924], [6.71, 3.848, 18.72], [6.871, 5.122, 17.007], [1.421, 2.334, 21.349], [8.424, 2.336, 21.346], [3.171, 10.243, 22.444], [8.427, 3.701, 22.823], [6.676, 10.467, 17.174], [9.477, 0.277, 15.791], [3.171, 4.996, 22.449], [6.676, 1.218, 21.054], [4.782, 0.849, 15.314], [4.924, 6.143, 22.875], [8.425, 8.95, 22.815], [5.066, 6.448, 17.415], [3.171, 8.995, 20.857], [3.613, 7.909, 16.943], [1.218, 6.841, 16.629], [8.375, 5.007, 19.014], [3.071, 3.944, 13.46], [1.543, 5.18, 12.565], [2.209, 7.418, 12.392], [3.768, 7.928, 14.304], [2.246, 6.061, 14.708], [8.109, 4.134, 15.134], [3.93, 9.765, 13.187], [9.398, 2.977, 16.898], [1.225, 1.643, 14.724], [9.258, 1.93, 13.735]]}, "structure_after_r2SCAN": {"cell_angstrom": [10.5, 10.5, 28.0], "elements": "O Si Si Si O O O Si O O O O O O O Si O O Si Si O O Si O O Si O O Si O Si O Si O Si O O O Si O O O O O Si Si O O O Si O O O O Si O O Si O O O O O Si O Si O Si Si Si O O O O O Hf O Hf O O Hf Hf Hf Hf Hf O O O Hf O O O O Hf O Hf O O O O O O O O O O O O O Hf O Hf Hf O Hf Hf O O O O Hf Hf O O O Hf O O Hf O Hf Hf Hf O O O Hf O O O O Hf O O Th O O Th O Th O Th O O O O", "tags": "111010100110101011000100100011101000011111101111011010101000010100111010111121111111212121222221221212221222122122211111211122211122221122122121111111111111", "positions_angstrom": [[-0.016, 8.666, 11.652], [6.612, 9.812, 10.238], [1.537, 8.313, 11.212], [6.634, 8.382, 7.383], [6.052, 1.428, 12.771], [3.826, 2.789, 8.698], [8.017, 9.504, 10.968], [9.465, 2.589, 8.151], [0.504, 2.255, 7.687], [8.251, 7.303, 12.335], [1.654, 7.654, 9.736], [0.215, 10.23, 7.644], [5.222, 9.317, 10.926], [9.564, 5.928, 5.963], [6.507, 0.938, 10.193], [0.152, 10.073, 6.009], [0.691, 2.291, 12.106], [2.92, -0.02, 17.282], [8.408, 1.641, 5.714], [4.251, 2.934, 7.158], [5.741, 6.997, 7.385], [4.079, 1.156, 11.218], [5.97, 5.375, 7.306], [7.142, 5.053, 6.242], [6.33, 5.916, 11.107], [5.689, 0.572, 5.976], [8.088, 7.968, 6.84], [10.138, 7.206, 8.274], [0.663, 2.334, 10.511], [0.07, 3.911, 13.989], [5.681, 4.768, 10.212], [8.391, 1.663, 7.349], [2.894, 4.151, 9.281], [6.766, 9.087, 8.825], [2.854, 0.858, 6.022], [1.548, 0.157, 5.35], [4.211, 0.313, 5.306], [1.198, 0.964, 9.857], [0.782, 6.376, 9.228], [7.36, 5.155, 13.418], [4.047, 5.024, 10.035], [8.742, 9.639, 13.424], [1.859, 3.462, 10.343], [4.683, 4.481, 6.859], [8.906, 8.744, 12.064], [3.922, 10.069, 11.611], [5.675, 7.288, 13.239], [9.692, 2.575, 9.8], [3.076, 2.492, 6.097], [5.79, 1.578, 14.365], [1.886, 5.251, 8.536], [6.43, 4.784, 8.742], [0.293, 5.685, 10.61], [9.149, 4.119, 7.754], [6.87, 6.437, 12.571], [2.651, 0.53, 7.632], [2.481, 9.604, 11.062], [9.586, 7.378, 6.74], [9.504, 0.503, 5.315], [8.792, 3.213, 5.315], [6.974, 1.133, 5.125], [5.792, 3.325, 10.923], [6.045, 9.573, 6.47], [5.589, 1.771, 11.249], [5.433, 1.809, 7.013], [8.686, 4.574, 6.26], [1.568, 8.78, 15.416], [8.683, 0.42, 14.359], [0.294, 2.336, 13.686], [1.196, 0.878, 8.266], [7.313, 1.126, 14.895], [10.424, 8.464, 5.843], [8.382, 2.251, 19.124], [1.405, 2.782, 18.991], [2.938, 5.11, 17.192], [8.427, 6.29, 17.544], [10.128, 1.002, 20.966], [3.241, 3.595, 18.538], [4.86, 7.552, 19.093], [6.629, 2.267, 17.182], [4.876, 0.978, 17.282], [10.033, 3.568, 18.608], [10.041, 8.984, 18.712], [6.643, 8.961, 18.628], [6.628, 4.781, 22.354], [9.234, 5.67, 15.795], [4.879, 8.733, 22.719], [4.81, 2.286, 19.066], [4.879, 7.365, 21.248], [4.788, 5.813, 15.363], [3.124, 3.531, 20.768], [6.628, 6.249, 20.96], [10.131, 3.531, 20.771], [10.127, 4.78, 22.357], [3.126, 1.002, 20.963], [8.293, 1.01, 17.363], [4.875, 3.484, 22.719], [1.38, 8.73, 22.72], [6.696, 7.466, 17.231], [10.127, 6.25, 20.964], [4.9, 10.088, 18.844], [1.38, 3.483, 22.731], [1.377, 0.673, 22.781], [8.378, 0.676, 22.78], [3.671, 2.713, 16.747], [8.374, 5.928, 22.778], [6.635, 3.529, 20.771], [4.879, 0.674, 22.773], [4.968, 4.823, 18.772], [4.878, 2.115, 21.247], [6.635, 8.778, 20.765], [1.212, 0.059, 16.108], [1.377, 7.365, 21.246], [1.377, 5.926, 22.778], [8.378, 7.367, 21.246], [3.76, 4.14, 15.18], [5.591, 3.166, 14.702], [8.382, 7.616, 19.185], [0.106, 5.358, 18.034], [9.794, 7.886, 17.088], [10.128, 10.027, 22.351], [3.306, 8.873, 18.551], [1.438, 7.988, 18.879], [8.346, 10.121, 18.848], [3.13, 6.251, 20.964], [6.63, 10.03, 22.35], [10.13, 8.779, 20.764], [0.229, 0.132, 17.863], [6.663, 3.656, 18.639], [6.839, 4.944, 16.937], [1.377, 2.118, 21.255], [8.38, 2.119, 21.253], [3.127, 10.026, 22.35], [8.383, 3.485, 22.73], [6.625, 10.282, 17.083], [9.465, 0.137, 15.738], [3.127, 4.779, 22.355], [6.632, 1.001, 20.96], [4.785, 0.708, 15.237], [4.88, 5.927, 22.781], [8.381, 8.733, 22.721], [5.031, 6.257, 17.344], [3.127, 8.778, 20.763], [3.61, 7.75, 16.846], [1.144, 6.639, 16.542], [8.326, 4.807, 18.952], [3.072, 3.83, 13.363], [1.486, 5.076, 12.538], [2.192, 7.319, 12.353], [3.78, 7.82, 14.274], [2.21, 5.928, 14.635], [8.066, 3.975, 15.071], [3.906, 9.682, 13.166], [9.352, 2.811, 16.812], [1.233, 1.495, 14.671], [9.277, 1.756, 13.646]]}, "run_times": ["melt and quench of 2 cells with the learned potential PET-MAD, 64 runs (156 atoms): 2,173 to 4,870 s each on 4 vCPUs (AMD EPYC, Intel Xeon).", "r²SCAN relaxation, 128 runs (156 atoms): 116 to 802 s each on 16 vCPUs (AMD EPYC, Intel Xeon).", "HSE06 single point, 4 runs (156 atoms): 356 to 681 s each on 16 vCPUs (AMD EPYC, Intel Xeon)."]}